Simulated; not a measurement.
{"formula": "Au3Sn2Sb2", "space_group": "C2/m", "property": "plasma frequency and Fermi velocity", "method": {"name": "r²SCAN+rVV10", "program": "The DFT code and BoltzTraP2 26.3.1", "known_error": "In our tests on 28 metals, its plasma frequencies missed the measured ones by 13% in the median and were mostly too high, most of all in the magnets Fe and FeSn, at 1.7 and 2.6 times the measured."}, "notes": ["BoltzTraP2 interpolated the bands from 7352 irreducible k-points. The sums over the Fermi surface are at 300 K, without spin–orbit coupling. The plasma frequency is Drude's, unscreened. All electrons are taken to have one mean free path λ, which isn't calculated. Correlations that make electrons heavier are left out."], "structure": {"cell": {"a": 12.797, "b": 4.379, "c": 7.172, "beta": 123.38}, "sites": [["Au", "2a", 0, 0, 0], ["Au", "4i", 0.2738, 0, 0.2872], ["Sn", "4i", 0.3613, 0, 0.0102], ["Sb", "4i", 0.1051, 0, 0.4646]], "relaxed_in": "r²SCAN+rVV10", "starting_structure": "a calculated one from the Alexandria database"}, "values": {"plasma_frequency_eV": 5.91, "rms_fermi_velocity_1e5_m_per_s": 9.14, "resistivity_times_mean_free_path_1e-16_ohm_m2": 13.7, "lowest_plasma_frequency_eV": 4.77, "highest_plasma_frequency_eV": 6.57, "resistivity_times_mean_free_path_along_best_axis_1e-16_ohm_m2": 11.1, "resistivity_times_mean_free_path_along_worst_axis_1e-16_ohm_m2": 19.3}, "ground_state": {"method": "r²SCAN+rVV10", "program": "dft", "energy_above_hull_meV_per_atom": 29, "magnetic_order": "none"}, "notes_on_the_results": {"notes": ["The plasma frequency is 6.57 eV at 17° from c, 6.25 along b and 4.77 at 17° from the normal to the bc plane, with a root mean square of 5.91. On their own k-mesh, these sums have 0.38 states per eV and atom at the Fermi level.", "The resistivity times λ is 11.1 × 10⁻¹⁶ Ω m² at 12° from c, 12.9 along b and 19.3 at 12° from the normal to the bc plane, with a harmonic mean of 13.7."]}, "run_times": {"this_property": ["r²SCAN+rVV10 single point with band energies, 14 runs (7 atoms, 270 k-points): from 11 s (bands at 328 k-points) to 34 s (bands at 1,470 k-points) on 16 vCPUs (AMD EPYC), summing to 5.2 min.", "BoltzTraP2, band interpolation and Boltzmann transport, 4 runs (7 atoms, 4 bands): from 10 s (328 irreducible k-points) to 50 s (2,528 irreducible k-points) on 4 vCPUs (AMD EPYC), summing to 83 s.", "BoltzTraP2, band interpolation and Boltzmann transport (7 atoms, 4 bands, 7,352 irreducible k-points): 2.8 min on 32 vCPUs (AMD EPYC).", "Together these used 3.0 vCPU-hours."]}}